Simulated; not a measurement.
{"formula": "Tl2Ga2Sb2O7", "space_group": "P-3m1", "property": "refractive index and optical absorption", "method": {"name": "r²SCAN by independent particles, moved to HSE06's gap, without excitons, local fields, phonons or spin–orbit coupling", "program": "dft", "known_error": "In our tests on 54 crystals with direct gaps over 1.2 eV, it missed the refractive index measured below the gap by 3% on average, while Abbe numbers were about a quarter too high, and absorption near the edge was often only half the measured."}, "notes": ["If p, d or f levels of Tl and Sb form a band edge, spin–orbit coupling mixes them, which can brighten a weak or forbidden transition, though not one that parity forbids, and can shrink the spread between polarisations.", "The onsets share the error of HSE06's gap. In our tests on 31 oxides and halides of Zn, Cd, Ga, In, Ge, Sn or Sb, HSE06's gap was nearly always narrower than the measured one, by 0.55 eV on average.", "Coordinates of k are in the reciprocal axes of the conventional cell.", "The remaining notes are on the crystal's structure and ground state.", "The gap in r²SCAN is typically 20 to 30% too narrow, by our tests."], "caution": "Some of these results are doubtful; see the notes after them.", "values": {"refractive_index_at_long_wavelengths": 1.99, "electronic_permittivity": 3.94, "refractive_index_at_589_nm": 2.05, "refractive_index_at_589_nm_by_polarisation": {"across c": 2.06, "along c": 2.03}, "birefringence_at_long_wavelengths": 0.027, "birefringence_at_589_nm": 0.032, "abbe_number": 20, "onset_of_direct_absorption_at_1_per_μm_eV": 4.24, "onset_above_band_gap_eV": 0.32, "onset_of_direct_absorption_at_10_per_μm_eV": 4.57, "direct_absorption_at_589_nm_per_μm": 0, "efficiency_of_an_ideal_solar_cell_0.5_μm_thick_by_direct_absorption_percent": 0.0}, "structure": {"cell": {"a": 5.778, "c": 8.444}, "sites": [["Tl", "2d", "1/3", "2/3", 0.4098], ["Ga", "2c", 0, 0, 0.2114], ["Sb", "2d", "1/3", "2/3", 0.8398], ["O", "1a", 0, 0, 0], ["O", "6i", 0.1721, 0.8279, 0.7091]], "relaxed_in": "r²SCAN", "starting_structure": "a calculated one, made by putting other elements into a structure from the Materials Project or the Crystallography Open Database and relaxing it with the learned potential PET-OMat"}, "ground_state": {"method": "r²SCAN", "program": "dft", "energy_above_hull_meV_per_atom": 25, "magnetic_order": "none"}, "notes_on_the_results": {"notes": ["Every transition is moved up by 0.65 eV, which makes the least direct gap 3.99 eV, as in HSE06. The band gap in HSE06 is 3.92 eV, and without phonons nothing is absorbed between the two.", "The transition across r²SCAN's least direct gap, at a point near k = (0.34, 0.31, 0), is weak: its Kane energy 2|p|²/m is 0.14 eV, as a mean over polarisations (0.21 across c and 0.00 along c). That is summed over the 2 transitions within about 0.03 eV of the lowest. The first transition at that point whose mean Kane energy is 1 eV or more lies 0.35 eV higher.", "Some polarisation reaches 1 per μm at 4.17 eV, and at 4.53 eV all of them do, a spread of 0.36 eV. By axis, it is first reached at 4.17 eV across c and 4.53 eV along c.", "Up to 11 eV, the mean ε₂, smoothed by 0.1 eV, has peaks of 5.0 at 5.5 eV, 3.9 at 6.9 eV, 4.9 at 7.6 eV and 4.4 at 8.8 eV.", "Spin–orbit coupling, which is left out, narrows the least direct gap by 0.06 eV, and may move the onsets by as much."]}, "run_times": {"this_property": ["HSE06 single point with band energies (13 atoms, 36 k-points, bands at 5 k-points): 65 s on 16 vCPUs (Intel Xeon).", "r²SCAN single point with independent-particle optics (13 atoms, 100 k-points, 111 bands, k·p interpolation between the k-points): 35 s on 4 vCPUs (Intel Xeon).", "r²SCAN single point with independent-particle optics (13 atoms, 100 k-points, 1 k-point for the optics, 24 empty bands): 14 s on 4 vCPUs (Intel Xeon).", "Together these used 21 vCPU-minutes."]}}